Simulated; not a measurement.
{"formula": "Fr2InAmI6", "space_group": "Fm-3m", "property": "magnetic ground state among collinear orders", "method": {"name": "r²SCAN+rVV10", "program": "dft", "known_error": "On compounds of Ce, Yb and the actinides in our tests, it told rightly whether a magnet has a net moment or is an antiferromagnet in 29 of 41, and gave moments to 30 of 43 that have no magnetic order."}, "notes": ["The moments are spins alone, and a site's is that within a sphere whose radius is about 0.4 of its atom's shortest bond.", "The values with spin–orbit coupling rest on a further run, with no atom moved and the spins started along c. All the others leave it out.", "Nearly all the compounds of Am and Fr from which the hull is built are copies of like elements' compounds, so a missing competing phase is likelier than usual.", "A partly filled 5f shell has several states in r²SCAN, and a calculation can end in one that is up to 0.1 eV per atom above the lowest, with another gap and another ranking of the magnetic orders. In our tests, r²SCAN's volumes for metals with moments on americium ran from 4 to 15% too large. In our tests against measurement, r²SCAN bound trivalent americium too weakly, by about 0.8 eV for each Am atom, and tetravalent by 0.4. So it can make americium divalent where it really isn't.", "The moments on americium are the spins alone, without the orbital moment. In trivalent americium, the usual kind, the orbital moment cancels the spin, so americium may really have no moment.", "DFT can miss strong correlation in the 5f bands of americium, so the real states at the Fermi level may be quite different.", "Without a U, r²SCAN+rVV10 can turn an insulating oxide or halide with moments into a metal.", "r²SCAN+rVV10 can give a metal moments that are too large, or that the real one lacks, and can choose the wrong order."], "caution": "Some of these results are doubtful; see the notes after them.", "values": {"magnetic_order": "antiferromagnetic", "kind_of_order_is_decided_in_this_method": false, "net_moment_μB_per_formula_unit": 0.0, "site_moments_μB": {"Am": [6.38, -6.38]}, "with_spin_orbit": {"sizes_of_spin_moments_μB": {"Am": 6.12}}, "without_it_on_the_same_k_points": {"sizes_of_spin_moments_μB": {"Am": 6.38}}, "list_of_orders": [{"order": "the ground state's order (spins opposed in 2/3 of the Am–Am pairs at 8.81 Å)", "energy_meV_per_magnetic_atom": -0.2}, {"order": "parallel spins", "energy_meV_per_magnetic_atom": 0}, {"order": "spins opposed in half of the Am–Am pairs at 8.81 Å", "energy_meV_per_magnetic_atom": 3.4}]}, "structure": {"cell": {"a": 12.452}, "sites": [["Fr", "8c", 0.25, 0.25, 0.25], ["In", "4a", 0, 0, 0], ["Am", "4b", 0.5, 0.5, 0.5], ["I", "24e", 0.2508, 0, 0]], "relaxed_in": "r²SCAN+rVV10", "starting_structure": "a guess, made by putting other elements into another crystal's structure, with its cell estimated from like compounds, by learned potentials and a fit to DFT's volumes"}, "ground_state": {"method": "r²SCAN+rVV10", "program": "dft", "energy_above_hull_meV_per_atom": 39}, "notes_on_the_results": {"notes": ["By their coarse meshes of k-points, the list's energies can be several meV off.", "The magnetic order is undecided, since the orders that were compared may have ended in different structures or states. The values are for the one that ends lowest. Spins are opposed in 2/3 of the Am–Am pairs at 8.81 Å and in none at 12.45 Å. The spins form alternating (100) layers, 6.2 Å apart. With its spins parallel, the net moment is 6.21 μB per formula unit, which counts the spin outside the spheres too.", "This is the lowest state found from seven collinear starts. The list's distances and energies, per Am, are from rougher runs with fewer k-points, on the structure relaxed from parallel spins. With the two compared states relaxed and with the full k-points, this state lies 21 meV per Am below parallel spins.", "In its magnetic order, a distortion strains the crystal by up to 0.2%, which is averaged out in the structure that is given.", "The spins lie far apart for so large a coupling. So the final difference probably comes from a distortion or a state that only one of the orders reached.", "Spin–orbit coupling takes the ground state's density of states at the Fermi level from 0.42 to 0.54 per eV per atom."]}}